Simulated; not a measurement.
{"formula": "GdMoO4", "space_group": "I4_1/amd", "property": "magnetic ordering temperature, exchange couplings and magnons", "method": {"name": "r²SCAN+U (U = 2.7 eV on Mo) fit to collinear orders' energies, with a classical Monte Carlo", "program": "The DFT code and UppASD 6.0.2", "known_error": "On oxides and fluorides with a U it was mostly too low, and came within a quarter of the measured ordering temperature for 7 of 9 in our first test but only 1 of 11 in a second, where it gave 0.1 to 2 times the measured one, and it was far too high for a ferromagnetic iodide."}, "notes": ["These values belong to the calculated collinear order, which may well not be the real one, and another order would have others.", "The couplings are from the energies of collinear orders, with the relaxed crystal held. 12 runs were made, in cells of up to 24 atoms. The k-meshes have 48 to 125 points.", "The model leaves out anisotropy, which can hold a collinear order against a small gain.", "The Curie–Weiss temperature is much rougher than an ordering temperature, and can have the wrong sign where couplings compete.", "A coupling's neighbours are the number of such pairs that an atom of its first site has, on average.", "With a U the couplings and magnons may still be too strong. Classical spins order too low, which can hide that in the temperature.", "The remaining notes are on the crystal's structure and ground state.", "The gap in r²SCAN+U may be too narrow, but a U on Mo or W can also open a gap in a crystal that is really a metal.", "r²SCAN+U can choose the wrong magnetic order, or give one to a crystal that really has none."], "caution": "Some of these results are doubtful; see the notes after them.", "values": {"neel_temperature_K": null, "mean_field_temperature_K": null, "curie_weiss_temperature_K": -13, "model_keeps_the_order": false, "magnon_bandwidth_meV": null, "mean_spins_with_what_they_induce_μB": {"Gd": 7.0, "Mo": 1.0}, "chief_couplings": [{"pair": "Gd–Mo", "distance_Å": 3.35, "neighbours": 2, "spins": "opposed", "J_meV": -2.51}, {"pair": "Gd–Mo", "distance_Å": 4.0, "neighbours": 4, "spins": "half opposed", "J_meV": -0.87}, {"pair": "Gd–Mo", "distance_Å": 5.14, "neighbours": 4, "spins": "parallel", "J_meV": -0.01}, {"pair": "Gd–Gd", "distance_Å": 4.0, "neighbours": 4, "spins": "half opposed", "J_meV": -0.17}, {"pair": "Mo–Mo", "distance_Å": 4.0, "neighbours": 4, "spins": "half opposed", "J_meV": -1.69}, {"pair": "Mo–Mo", "distance_Å": 6.14, "neighbours": 8, "spins": "opposed", "J_meV": -0.29}]}, "structure": {"origin_choice": 2, "cell": {"a": 7.276, "c": 6.691}, "sites": [["Gd", "4a", 0, 0.75, 0.125], ["Mo", "4b", 0, 0.25, 0.375], ["O", "16h", 0, 0.0654, 0.189]], "relaxed_in": "r²SCAN+U (U = 2.7 eV on Mo)", "starting_structure": "a guess, made by putting other elements into another crystal's structure, and relaxing or resizing it with learned potentials"}, "ground_state": {"method": "r²SCAN+U", "program": "dft", "energy_above_hull_meV_per_atom": 116, "magnetic_order": "antiferromagnetic"}, "notes_on_the_results": {"notes": ["They are fitted to E = −Σ J e·e over pairs of unit vectors, so a positive J favours parallel spins. There are 7 couplings, out to 6.1 Å, which take in those of longer bonds. Of the couplings, 1 is too small to tell from none, and taken as none. The fit misses the energies by 0.01 meV per spin, where those energies span 9.8 meV per spin.", "All of one atom's couplings add up to: Gd +5.00, Mo +7.30 meV. In such a sum each counts as positive where it favours this order. In the model, parallel spins lie 9.8 meV per spin above this order, with the structure held.", "Cooled in UppASD, the model ends in a spiral or canted state, 0.53 meV per spin below this order. That gain is 14.6% of the cooled state's energy. In that state the Gd–Mo pairs at 4.00 Å that are parallel in this order have a mean cosine of −0.31, and the Mo–Mo pairs at 4.00 Å that are parallel in this order have a mean cosine of −0.31.", "In a classical Monte Carlo (UppASD) the cooled state orders at 15 K, against 29 K in mean field. Since that state isn't the collinear order that was calculated, neither of its temperatures is given as a value.", "With the same couplings, quantum spins that all had one S would have mean-field and Curie–Weiss temperatures (S + 1)/S times as large as these classical ones. But the model's moments differ in size, and if the real spins do too, no such factor holds."]}, "run_times": {"this_property": ["r²SCAN+U single point, 12 runs (spin-polarised): from 11 s (12 atoms, 5×5×5 k-mesh) to 58 s (24 atoms, 48 k-points) on 4 vCPUs (AMD EPYC), summing to 5.7 min.", "UppASD, classical Heisenberg Monte Carlo temperature scan with the model's ground state (8 spins and 72 couplings per cell, supercells of some thousands of spins): 20 s on 16 vCPUs (Intel Xeon).", "Together these used 28 vCPU-minutes."]}}